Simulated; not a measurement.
{"formula": "Ag2RuF8", "space_group": "C2/m", "property": "phonon spectrum", "method": {"name": "harmonic phonons by finite displacements in r²SCAN", "program": "The DFT code for the forces and phonopy 4.13 for the interpolation, with our own scripts for the force constants and sums", "known_error": "In our tests on crystals that r²SCAN makes magnetic metals, the highest optical frequency at Γ, without any longitudinal shift, was typically 4% from the measured one and at worst 19% (12 crystals), but it gave a stable ferromagnet (hcp Co) a large imaginary mode in two programs."}, "notes": ["The electrons are smeared by 0.15 eV, which weakens any anomaly that comes from the Fermi surface.", "The sums over the modes are given whether or not the crystal survives to each temperature, and leave out anharmonicity, thermal expansion, the electrons' part and the spins' part.", "The k-points can move a metal's low modes far: in our tests a denser mesh raised one by half in one metal, and made a large imaginary one real in another.", "An instability that the Fermi surface causes between the calculated wavevectors could be missed, as could a weak one to a uniform strain.", "The Debye temperature is that of a Debye spectrum with the same mean frequency, and can lie far from the usual one, which rests on the sound waves.", "A negative frequency is an imaginary one.", "Wavevectors q are in the reciprocal axes of the conventional cell.", "The remaining notes are on the crystal's structure and ground state.", "Without a U, r²SCAN can turn an insulating oxide or halide with moments into a metal.", "r²SCAN can give a metal moments that are too large, or that the real one lacks, and can choose the wrong order."], "caution": "Some of these results are doubtful; see the notes after them.", "structure": {"cell": {"a": 9.942, "b": 7.578, "c": 4.384, "beta": 91.17}, "sites": [["Ag", "4i", 0.3758, 0, 0.2441], ["Ru", "2a", 0, 0, 0], ["F", "4i", 0.1488, 0, 0.271], ["F", "4i", 0.395, 0, 0.7448], ["F", "8j", 0.0859, 0.1765, 0.7785]], "relaxed_in": "r²SCAN", "starting_structure": "a calculated one from the Alexandria database"}, "values": {"has_imaginary_modes": null, "highest_frequency_cm-1": 655, "optical_frequencies_at_gamma_cm-1": [16, 32, 67, 71, 85, 92, 104, 140, 148, 155, 156, 197, 217, 226, 228, 238, 264, 272, 277, 279, 302, 302, 371, 386, 554, 568, 597, 622, 628, 642], "frequencies_at_zone_boundary_cm-1": {"q = (1, 0, 0)": [6, 22, 22, 24, 26, 63, 68, 94, 94, 110, 142, 144, 151, 159, 197, 224, 228, 235, 235, 260, 264, 276, 278, 301, 303, 371, 386, 560, 566, 586, 619, 650, 651], "q = (1/2, 1/2, 0)": [22, 22, 30, 44, 53, 70, 72, 74, 79, 116, 123, 138, 147, 167, 196, 214, 234, 236, 242, 263, 264, 270, 278, 302, 308, 371, 386, 556, 566, 592, 622, 634, 655], "q = (0, 0, 1/2)": [27, 31, 45, 66, 69, 88, 102, 106, 113, 117, 121, 123, 136, 140, 171, 173, 177, 201, 209, 217, 247, 256, 257, 280, 289, 295, 323, 560, 570, 599, 619, 629, 643], "q = (1/2, 1/2, 1/2)": [31, 38, 71, 74, 75, 83, 93, 97, 103, 117, 118, 129, 130, 144, 166, 173, 175, 202, 213, 226, 243, 255, 258, 278, 290, 291, 325, 562, 570, 601, 620, 630, 642], "q = (1, 0, 1/2)": [36, 45, 46, 68, 74, 82, 102, 110, 114, 116, 119, 129, 138, 138, 171, 171, 173, 206, 214, 220, 235, 254, 259, 282, 290, 293, 322, 566, 571, 604, 616, 631, 637]}, "dispersion_cm-1": {"(ζ, 0, 0)": {"ζ = 0": [0, 0, 0, 16, 32, 67, 71, 85, 92, 104, 140, 148, 155, 156, 197, 217, 226, 227, 238, 264, 272, 277, 279, 302, 302, 371, 386, 554, 568, 597, 622, 628, 642], "ζ = 1/2*": [8, 13, 18, 25, 39, 63, 64, 72, 107, 120, 127, 141, 151, 160, 197, 225, 225, 235, 236, 263, 265, 270, 277, 302, 308, 370, 387, 557, 567, 592, 618, 642, 646], "ζ = 1": [6, 22, 22, 24, 26, 63, 68, 94, 94, 110, 142, 144, 151, 159, 197, 224, 228, 235, 235, 260, 264, 276, 278, 301, 303, 371, 386, 560, 566, 586, 619, 650, 651]}, "(0, ζ, 0)": {"ζ = 0": [0, 0, 0, 16, 32, 67, 71, 85, 92, 104, 140, 148, 155, 156, 197, 217, 226, 227, 238, 264, 272, 277, 279, 302, 302, 371, 386, 554, 568, 597, 622, 628, 642], "ζ = 1/2*": [-2, 18, 29, 30, 68, 69, 72, 76, 88, 97, 136, 144, 150, 165, 196, 216, 226, 236, 236, 263, 268, 278, 278, 302, 303, 371, 385, 557, 563, 594, 622, 640, 649], "ζ = 1": [6, 22, 22, 24, 26, 63, 68, 94, 94, 110, 142, 144, 151, 159, 197, 224, 228, 235, 235, 260, 264, 276, 278, 301, 303, 371, 386, 560, 566, 586, 619, 650, 651]}, "(0, 0, ζ)": {"ζ = 0": [0, 0, 0, 16, 32, 67, 71, 85, 92, 104, 140, 148, 155, 156, 197, 217, 226, 227, 238, 264, 272, 277, 279, 302, 302, 371, 386, 554, 568, 597, 622, 628, 642], "ζ = 1/4": [18, 20, 40, 64, 69, 80, 93, 102, 103, 113, 127, 138, 139, 148, 185, 204, 217, 221, 248, 255, 265, 278, 283, 294, 309, 318, 329, 556, 569, 608, 620, 633, 636], "ζ = 1/2": [27, 31, 45, 66, 69, 88, 102, 106, 113, 117, 121, 123, 136, 140, 171, 173, 177, 201, 209, 217, 247, 256, 257, 280, 289, 295, 323, 560, 570, 599, 619, 629, 643]}}, "density_of_states": {"bin_width_cm-1": 40, "percent_of_modes": [7, 13, 10, 11, 5, 10, 12, 8, 3, 1, 0, 0, 0, 2, 5, 8, 3]}, "mean_frequency_cm-1": 248, "mean_frequency_by_element_cm-1": {"Ag": 108, "Ru": 281, "F": 279}, "debye_temperature_of_the_mean_frequency_K": 476, "widest_gap_cm-1": 167, "branch_groups": [{"branches": 27, "range_cm-1": [0, 387], "kinetic_energy_percent": {"F": 70, "Ag": 22}}, {"branches": 2, "range_cm-1": [554, 571], "kinetic_energy_percent": {"F": 100}}, {"branches": 1, "range_cm-1": [586, 606], "kinetic_energy_percent": {"F": 74, "Ru": 26}}, {"branches": 3, "range_cm-1": [613, 655], "kinetic_energy_percent": {"F": 80, "Ru": 20}}], "zero_point_energy_meV_per_atom": 46.1, "vibrational_free_energy_meV_per_atom": {"50 K": 45, "100 K": 41, "200 K": 22, "298 K": -6, "600 K": -130, "1000 K": -353}, "vibrational_entropy_J_per_K_mol_atoms": {"50 K": 5.3, "100 K": 12.0, "200 K": 23.0, "298 K": 31.1, "600 K": 47.0, "1000 K": 59.4}, "isochoric_heat_capacity_J_per_K_mol_atoms": {"50 K": 7.0, "100 K": 12.8, "200 K": 18.7, "298 K": 21.4, "600 K": 23.9, "1000 K": 24.5}, "isochoric_specific_heat_at_298_K_J_per_g_K": 0.501, "mean_on_site_force_constant_N_per_m": {"Ag": 112, "Ru": 809, "F": 126}, "rms_displacement_along_one_axis_at_298_K_Å": null, "rms_displacement_along_one_axis_at_0_K_Å": null, "rms_displacement_by_axis_at_298_K_Å": null}, "ground_state": {"method": "r²SCAN", "program": "dft", "energy_above_hull_meV_per_atom": 42, "magnetic_order": "antiferromagnetic", "kind_of_order_is_decided_in_this_method": false}, "notes_on_the_results": {"notes": ["The force constants are from frozen waves at 6 distinct wavevectors, on a superlattice that is at least 8 Å across. The softest waves were calculated again with more k-points. 3 further waves were calculated apart, and the interpolation doesn't use them.", "No mode is imaginary at the wavevectors that were calculated. Between them the interpolation dips to 24i cm⁻¹ in a few modes, which is probably its own error. Calculated directly at q = (0, 1/2, 1/4), where it gave 20i, the lowest mode is 25 cm⁻¹. At its other dips, calculated directly, the lowest mode is 18 cm⁻¹ at q = (0, 0, 1/4), 11 cm⁻¹ at q = (2/3, 0, −1/6) and 8 cm⁻¹ at q = (0, 1/3, 0).", "The mode of 6 cm⁻¹ at the zone-boundary point q = (1, 0, 0) is within the calculation's noise of zero, and so might be imaginary.", "The zone's boundary is listed only where a wave doubles the cell. The softest mode there has 46% of its kinetic energy on Ag, 34% on F and 21% on Ru, and moves the atoms mostly along b. F moves furthest.", "The displacements are unsettled and may be far off, and the sums at 50 to 200 K are less sure than the rest, since they rest on the longest waves, which the interpolation makes too soft.", "It's calculated as a metal, without LO–TO splitting, so if the real crystal has a gap, the top of each band of modes may be too low.", "The forces are those of its calculated antiferromagnetic order at 0 K.", "The dispersion's lines are in the reciprocal axes of the conventional cell, and run from Γ up to the wave that doubles the primitive cell. A point with * is interpolated, which is least sure for the lowest branches, and can make a real mode imaginary. On a superlattice under 10 Å across, a low mode with * can be off by half or more, as one was in our test of HfVGe. Here the interpolation may well make the lowest modes too soft.", "The remaining notes are on the crystal's structure and ground state.", "The magnetic order is undecided, since the lowest states are too close to rank with confidence.", "The ground state leaves out spin–orbit coupling, which is strong on Ru, and can change or remove the moments, and with them the order and any gap."]}, "run_times": {"this_property": ["r²SCAN single point, 211 runs (spin-polarised): from 27 s (22 atoms, 192 k-points) to 9.2 min (44 atoms, 240 k-points) on 16 vCPUs (AMD EPYC), summing to 11 h.", "phonopy, phonon spectrum and thermal properties from given force constants (11 atoms): 2 s on 4 vCPUs (AMD EPYC).", "phonopy, phonon density of states from given force constants (11 atoms): 2 s on 4 vCPUs (AMD EPYC).", "phonopy, phonon dispersion from given force constants (11 atoms): 2 s on 4 vCPUs (AMD EPYC).", "Together these used 178 vCPU-hours."]}}